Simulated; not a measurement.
{"formula": "ZrTaFe2", "space_group": "P4/mmm", "property": "plasma frequency and Fermi velocity", "method": {"name": "r²SCAN", "program": "The DFT code and BoltzTraP2 26.3.1", "known_error": "In our tests on 28 metals, its plasma frequencies missed the measured ones by 13% in the median and were mostly too high, most of all in the magnets Fe and FeSn, at 1.7 and 2.6 times the measured."}, "notes": ["BoltzTraP2 interpolated the bands from 288 irreducible k-points. The sums over the Fermi surface are at 300 K, without spin–orbit coupling. The plasma frequency is Drude's, unscreened. All electrons are taken to have one mean free path λ, which isn't calculated. Correlations that make electrons heavier are left out.", "These are the figures of the magnetic order that is given, and can change much with that order.", "The remaining notes are on the crystal's structure and ground state.", "r²SCAN puts the magnetic metals Cr, Fe and Co too low in energy beside many of their compounds, so one that has been made can seem unstable, most of all where that element is among its competing phases.", "r²SCAN can give a metal moments that are too large, or that the real one lacks, and can choose the wrong order."], "caution": "The crystal's structure or ground state is in some doubt; see the notes after the results.", "values": {"plasma_frequency_eV": 3.62, "rms_fermi_velocity_1e5_m_per_s": 3.35, "resistivity_times_mean_free_path_1e-16_ohm_m2": 13.6, "lowest_plasma_frequency_eV": 3.43, "highest_plasma_frequency_eV": 3.71, "resistivity_times_mean_free_path_along_best_axis_1e-16_ohm_m2": 13.2, "resistivity_times_mean_free_path_along_worst_axis_1e-16_ohm_m2": 14.5}, "structure": {"cell": {"a": 3.089, "c": 6.373}, "sites": [["Zr", "1a", 0, 0, 0], ["Ta", "1b", 0, 0, 0.5], ["Fe", "2h", 0.5, 0.5, 0.2691]], "relaxed_in": "r²SCAN", "starting_structure": "a calculated one from the Alexandria database"}, "ground_state": {"method": "r²SCAN", "program": "dft", "energy_above_hull_meV_per_atom": 116, "magnetic_order": "antiferromagnetic"}, "notes_on_the_results": {"notes": ["The plasma frequency is 3.71 eV in the ab plane and 3.43 along c, with a root mean square of 3.62. On their own k-mesh, these sums have 0.68 states per eV and atom at the Fermi level.", "The resistivity times λ is 13.2 × 10⁻¹⁶ Ω m² in the ab plane and 14.5 along c, with a harmonic mean of 13.6.", "The remaining notes are on the crystal's structure and ground state.", "In its magnetic order, a distortion strains the crystal by up to 1.1%, which is averaged out in the structure that is given."]}, "run_times": {"this_property": ["r²SCAN single point with band energies, 3 runs (8 atoms, 1,728 k-points, spin-polarised): from 37 s (bands at 288 k-points) to 43 s (bands at 125 k-points) on 16 vCPUs (AMD EPYC), summing to 2.0 min.", "BoltzTraP2, band interpolation and Boltzmann transport, 2 runs (8 atoms, 12 bands): 5 s (125 irreducible k-points) and 6 s (288 irreducible k-points) on 4 vCPUs (AMD EPYC).", "Together these used 32 vCPU-minutes."]}}